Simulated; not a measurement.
{"formula": "Ti3NbIn2N2", "space_group": "P3m1", "property": "optical response and colour of a metal", "method": {"name": "r²SCAN", "program": "dft", "known_error": "In our tests on 21 metals, its reflectance near 633 nm missed the measured one by 4 percentage points in the median, but by 19 to 28 in copper, TiN and AuAl₂, and in an earlier test by 38 in VN."}, "notes": ["The spectrum is that of independent particles, without local fields or spin–orbit coupling. The free electrons' damping isn't calculated, but taken as 0.1 eV. The transitions between bands are smeared by 0.1 eV, and their lifetimes, which would smooth peaks and dips, are left out.", "A reflectance is a flat surface's at normal incidence, and the colour is that of its mirror reflection in daylight. They and ε are means over polarisations. The film is free-standing and has that mean ε, and the sunlight is AM1.5G. The sphere is far smaller than the wavelength, and a value for a range is a mean over photon energy.", "These are the figures of the magnetic order that is given, and can change much with that order. The plasma energy and colour can be far off if the moments are false.", "The lowest plasmon is taken as the first energy at which ε₁ rises through zero with an ε₂ under 2, or under 5 if that zero is sharp. The strongest peak of energy loss can lie far higher. Over 8 eV ε₁ often grazes zero, so the plasmon can be many eV wide, and another zero could have counted. Its energy hasn't been tested against measurement."], "caution": "The crystal's structure or ground state is in some doubt; see the notes after the results.", "structure": {"cell": {"a": 3.085, "c": 14.154}, "sites": [["Ti", "1a", 0, 0, 0], ["Ti", "1a", 0, 0, 0.3374], ["Ti", "1b", "1/3", "2/3", 0.4939], ["Nb", "1b", "1/3", "2/3", 0.8346], ["In", "1a", 0, 0, 0.6623], ["In", "1b", "1/3", "2/3", 0.1689], ["N", "1c", "2/3", "1/3", 0.4154], ["N", "1c", "2/3", "1/3", 0.9263]], "relaxed_in": "r²SCAN", "starting_structure": "a calculated one, made by putting other elements into a structure from the Materials Project or the Crystallography Open Database and relaxing it with the learned potential PET-OMat"}, "values": {"unscreened_plasma_energy_of_free_electrons_eV": 3.32, "least_unscreened_plasma_energy_over_polarisations_eV": 2.19, "polarisation_of_plasmon_and_onset": "across c", "lowest_plasmon_eV": 14.58, "interband_onset_eV": null, "reflectance_percent": {"450 nm": 51, "550 nm": 54, "633 nm": 54, "650 nm": 53}, "permittivity_at_633_nm": {"ε1": 4.8, "ε2": 24}, "interband_ε2": {"0.5 eV": 50, "0.75 eV": 32, "1 eV": 30, "1.25 eV": 24, "1.5 eV": 20, "2 eV": 23, "3 eV": 14, "5 eV": 11}, "colour_CIELAB": {"L*": 78, "a*": 0, "b*": 3, "C*": 3}, "sunlight_absorbed_by_an_opaque_piece_percent": 46, "daylight_through_a_10_nm_film_percent": 21, "width_of_hyperbolic_range_eV": 0.0, "absorption_of_a_small_sphere_in_water_um2_per_um3": {"400 to 700 nm": 14, "700 to 1350 nm": 5.2}, "mean_interband_ε2_from_800_to_2500_nm": 29}, "ground_state": {"method": "r²SCAN", "program": "dft", "energy_above_hull_meV_per_atom": 36, "magnetic_order": "ferromagnetic", "kind_of_order_is_decided_in_this_method": false}, "notes_on_the_results": {"notes": ["The free electrons' plasma energy is 3.32 eV (3.8 across c and 2.2 along c). The plasmon is given for light polarised across c, where the crystal conducts best. That polarisation's ε₁ first rises through zero at 0.82 eV, but with an ε₂ of 38 that is too damped to count as a plasmon. The lowest zero that is sharp, or has little loss, is the plasmon at 14.58 eV.", "Up to 8 eV, the mean ε₂ of the transitions between bands has a local peak of 13 at 4.6 eV. For light polarised across c, the ε₂ of the transitions between bands is already over 1 at 0.3 eV, the lowest energy that is looked at, so no onset is given. A clear window, in which it stays under 1 just above the plasmon, is looked for only where the plasmon lies under 5 eV.", "At 633 nm, depending on the polarisation, it reflects 55% across c and 51% along c, a contrast of 4 points.", "The absorption of a small sphere of it in water has no strong, clear peak between 0.5 and 5 eV, but rises to 46 μm² per μm³ by 5 eV. The sphere's plasmon needs ε₁ near −3.5 and a small ε₂.", "From 2.64 eV to 3.31 eV, ε₁ is negative for one polarisation and positive for another, and that is the widest of several such stretches. But to count as hyperbolic it has to be larger in size than ε₂ in both, and no such range is 0.05 eV wide. Within that stretch it comes nearest at 3.04 eV, where ε is −1.7 + 14i across c and 1.6 + 13i along c.", "The remaining notes are on the crystal's structure and ground state.", "The magnetic order is undecided, since the lowest states are too close to rank with confidence. DFT often gives a metal weak moments that the real one lacks, so this one's may not be real."]}, "run_times": {"this_property": ["r²SCAN single point with independent-particle optics (8 atoms, 972 k-points, 101 bands, k·p interpolation between the k-points, spin-polarised): 69 s on 16 vCPUs (AMD EPYC)."]}}